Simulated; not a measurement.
{"formula": "Na2Se", "space_group": "Fm-3m", "property": "the gap and the moments in a hybrid functional", "method": {"name": "a hybrid functional, starting from the crystal as relaxed in r²SCAN+rVV10", "program": "dft", "settings": {"hybrid": "r2SCANh"}, "run_in": "r²SCANh", "as_run": ["The DFT code calculated the crystal as relaxed in r²SCAN+rVV10, with no atom moved, in r²SCANh, which has 10% exact exchange at every range, with the rest of exchange and correlation from r²SCAN."], "in_general": "Bands and any moments are made self-consistent in the hybrid from the ground state's magnetic order, with atoms held and without spin–orbit coupling. The less a crystal screens, the more exact exchange it needs. In our tests against 125 nonmagnetic solids' measured gaps, HSE06 was mostly nearer where PBE0 gave under 5 eV, which averaged 0.5 too wide. PBE0 was nearer above. Beyond 6.5 eV both fell short. The DFT code gives the levels and the moments, and our own scripts find the band edges among them."}, "notes": ["The DFT code calculated the crystal as relaxed in r²SCAN+rVV10, with no atom moved, in r²SCANh, which has 10% exact exchange at every range, with the rest of exchange and correlation from r²SCAN."], "values": {"band_gap_by_r²SCANh_in_eV": 3.22}, "structure": {"cell": {"a": 6.751}, "sites": [["Na", "8c", 0.25, 0.25, 0.25], ["Se", "4a", 0, 0, 0]], "relaxed_in": "r²SCAN+rVV10", "starting_structure": "a measured one from the Crystallography Open Database"}, "notes_on_the_results": {"notes": ["Band gap (r²SCANh): 3.22 eV, direct, at Γ. r²SCAN+rVV10's own gap is 2.63 eV, and direct."]}, "run_times": {"this_calculation": ["r²SCANh single point with band energies (3 atoms, 5×5×5 k-mesh, bands at 2 k-points): 27 s on 16 vCPUs (AMD EPYC)."]}}